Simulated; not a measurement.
{"conductor": "ZrN (rock salt)", "space_group": "Fm-3m (225)", "shape": "a free-standing (110) film", "atoms_in_the_bare_cut's_repeat": "Zr4N4", "nominal_thickness_nm_at_r²SCAN's_lattice": 0.65, "series": ["The (110) films of ZrN (rock salt)", "Conductors' bare films of about 0.7 nm in thickness"], "about": "The ballistic conductance counts the channels that are open along the current, with the atoms at rest. It's the most that this perfect periodic structure could pass, with ideal contacts, and isn't a resistivity: a real line conducts far less once it's longer than a mean free path, and roughness can scatter its surface's states most.", "method": "Plane-wave PAW DFT in VASP, in r²SCAN, PBEsol, RPBE and PBEsol+SOC, at 450 eV, with the datasets N and Zr_sv, about 15 Å of vacuum and no dipole correction. The structure is r²SCAN's, and in PBEsol and RPBE it's scaled evenly to that method's own bulk volume, without being relaxed again. PBEsol+SOC adds spin–orbit coupling to PBEsol's converged potential, without further self-consistency. The self-consistent run, which gives the work function, has a Gaussian smearing of 0.06 eV, and k-points that span 60 Å or more. In its fixed potential we took the bands and their slopes at 140 k-points in r²SCAN. Our own script then continued each level linearly across its cell of that mesh, found the chemical potential at 300 K, and averaged the number of open channels over the electrons' energies. The bulk's values are calculated likewise, along the same direction. The nominal thickness is that of a layer that holds the conductor's atoms at the bulk's mean volume for an atom. The excess energy is at 0 K, over as much of the bulk crystal as its atoms make. 1 fΩ m² is 10⁻¹⁵ Ω m², and one quantum is 77.5 µS.", "structure_found_by": "It's a flat cut through the crystal. It keeps r²SCAN's bulk lattice along its plane, in the shortest repeat. PBEsol relaxed all its atoms, both as cut and from a shaken start with no symmetry. The shaken one ended no lower, to within 5 meV, so r²SCAN then relaxed the other. Longer repeats and other packings weren't searched, so it needn't be the lowest form, and a real film might reconstruct or break up. r²SCAN's relaxation has 0.1 eV of smearing, and k-points that span 40 Å or more. With those it also tried a start with parallel moments and one with mixed signs. The cell is 0.097 eV lower with moments, so it was relaxed again with them, and the other methods start from those. Each method's final run also started from larger moments, whose state is taken, with no further relaxation, if it's over 3 meV lower. Another magnetic order may be lower still.", "tests": "Our sums gave free electrons' exact conductance within 1% in one, two and three dimensions, but they can miscount at a node or a small gap, usually upwards, unless the mesh there is very fine. Several metals' bulk conductances are within about 1% of those that a second code, our DFT code, gave by another method, and CoSi's and CuAl2's within 3%. A finer mesh moved most tested bulks' by at most about 1%. In seven films, of Cu, Ru, Mo, NiAl, MoP, CoSi and NbAs, a cutoff of 600 eV, 5 Å more vacuum, denser k-points or a finer mesh for the bands moved r²SCAN's conductance by at most 1.1%, its excess energy by 0.4% and its work function by 0.03 eV (0.7%). ", "lab_check": "The conductance hasn't been checked against measurements. The work functions missed our check, on 24 clean faces of ten elements, in films of 1.5 nm or more, against Derry, Kern and Worth's recommended values (as arXiv:1902.07811 quotes them). On average r²SCAN's were 0.28 eV (5.9%) off, PBEsol's 0.20 eV (4.2%) and RPBE's 0.41 eV (8.7%), mostly too low, where our mark was 5%. Their changes between faces were 38 to 43% off, against a mark of 35%, though about 89% had the right sign.", "doubts": ["Some of these results are doubtful; see the notes after them."], "results": {"r²SCAN": {"ballistic_conductance_along": {"[1-10]": {"in_quanta_of_2e2_over_h_per_nm_of_width": 6.53, "per_area_of_the_cross_section_per_fOhm_m2": 0.781, "the_bulk's_per_fOhm_m2": 1.13, "over_the_bulk's": 0.692, "quanta_with_the_chemical_potential_shifted_by_eV": {"-0.2": 4.46, "-0.1": 5.64, "+0.1": 7.06, "+0.2": 7.7}, "percent_in_the_up_spin": 63, "conductivity_over_the_bulk's_if_all_states_had_one_lifetime": 0.375}, "[001]": {"in_quanta_of_2e2_over_h_per_nm_of_width": 6.3, "per_area_of_the_cross_section_per_fOhm_m2": 0.754, "the_bulk's_per_fOhm_m2": 1.05, "over_the_bulk's": 0.718, "quanta_with_the_chemical_potential_shifted_by_eV": {"-0.2": 4.79, "-0.1": 5.58, "+0.1": 6.72, "+0.2": 7.29}, "percent_in_the_up_spin": 49, "conductivity_over_the_bulk's_if_all_states_had_one_lifetime": 0.445}}, "density_of_states_at_the_chemical_potential_per_eV_and_atom_of_the_conductor": 0.438, "the_bulk's_density_of_states": 0.323, "work_function_eV": 3.36, "excess_energy_eV_per_atom": 0.65, "excess_energy_per_nominal_surface_J_m2": 2.8, "moments_in_the_atoms'_spheres_muB": {"least": -0.01, "most": 0.31, "sum": 0.62}}, "PBEsol": {"lengths_scaled_by": 0.9931, "ballistic_conductance_along": {"[1-10]": {"in_quanta_of_2e2_over_h_per_nm_of_width": 6.36, "per_area_of_the_cross_section_per_fOhm_m2": 0.765, "the_bulk's_per_fOhm_m2": 1.14, "over_the_bulk's": 0.669, "quanta_with_the_chemical_potential_shifted_by_eV": {"-0.2": 6.54, "-0.1": 6.43, "+0.1": 7.28, "+0.2": 9.4}, "conductivity_over_the_bulk's_if_all_states_had_one_lifetime": 0.41}, "[001]": {"in_quanta_of_2e2_over_h_per_nm_of_width": 4.29, "per_area_of_the_cross_section_per_fOhm_m2": 0.516, "the_bulk's_per_fOhm_m2": 1.06, "over_the_bulk's": 0.488, "quanta_with_the_chemical_potential_shifted_by_eV": {"-0.2": 5.51, "-0.1": 4.96, "+0.1": 4.64, "+0.2": 5.86}, "conductivity_over_the_bulk's_if_all_states_had_one_lifetime": 0.284}}, "density_of_states_at_the_chemical_potential_per_eV_and_atom_of_the_conductor": 0.361, "the_bulk's_density_of_states": 0.324, "work_function_eV": 3.04, "excess_energy_eV_per_atom": 0.686, "excess_energy_per_nominal_surface_J_m2": 3.0, "moments_in_the_atoms'_spheres_muB": "none"}, "RPBE": {"lengths_scaled_by": 1.0071, "ballistic_conductance_along": {"[1-10]": {"in_quanta_of_2e2_over_h_per_nm_of_width": 6.53, "per_area_of_the_cross_section_per_fOhm_m2": 0.775, "the_bulk's_per_fOhm_m2": 1.11, "over_the_bulk's": 0.696, "quanta_with_the_chemical_potential_shifted_by_eV": {"-0.2": 4.98, "-0.1": 5.24, "+0.1": 7.61, "+0.2": 8.49}, "percent_in_the_up_spin": 62, "conductivity_over_the_bulk's_if_all_states_had_one_lifetime": 0.377}, "[001]": {"in_quanta_of_2e2_over_h_per_nm_of_width": 6.3, "per_area_of_the_cross_section_per_fOhm_m2": 0.747, "the_bulk's_per_fOhm_m2": 1.03, "over_the_bulk's": 0.726, "quanta_with_the_chemical_potential_shifted_by_eV": {"-0.2": 4.89, "-0.1": 5.45, "+0.1": 7.02, "+0.2": 7.22}, "percent_in_the_up_spin": 48, "conductivity_over_the_bulk's_if_all_states_had_one_lifetime": 0.412}}, "density_of_states_at_the_chemical_potential_per_eV_and_atom_of_the_conductor": 0.589, "the_bulk's_density_of_states": 0.344, "work_function_eV": 3.03, "excess_energy_eV_per_atom": 0.567, "excess_energy_per_nominal_surface_J_m2": 2.41, "moments_in_the_atoms'_spheres_muB": {"least": -0.02, "most": 0.26, "sum": 0.5}}, "PBEsol+SOC": {"lengths_scaled_by": 0.9931, "ballistic_conductance_along": {"[1-10]": {"in_quanta_of_2e2_over_h_per_nm_of_width": 6.3, "per_area_of_the_cross_section_per_fOhm_m2": 0.759, "the_bulk's_per_fOhm_m2": 1.14, "over_the_bulk's": 0.665, "quanta_with_the_chemical_potential_shifted_by_eV": {"-0.2": 6.51, "-0.1": 6.4, "+0.1": 7.2, "+0.2": 9.01}, "conductivity_over_the_bulk's_if_all_states_had_one_lifetime": 0.404}, "[001]": {"in_quanta_of_2e2_over_h_per_nm_of_width": 4.29, "per_area_of_the_cross_section_per_fOhm_m2": 0.516, "the_bulk's_per_fOhm_m2": 1.05, "over_the_bulk's": 0.49, "quanta_with_the_chemical_potential_shifted_by_eV": {"-0.2": 5.47, "-0.1": 4.95, "+0.1": 4.64, "+0.2": 5.82}, "conductivity_over_the_bulk's_if_all_states_had_one_lifetime": 0.286}}, "density_of_states_at_the_chemical_potential_per_eV_and_atom_of_the_conductor": 0.362, "the_bulk's_density_of_states": 0.324}}, "agreement_on_the_conductance_per_area": {"[1-10]": {"range_across_methods_as_percent_of_their_mean": 3, "it_is": "below the bulk's in every method"}, "[001]": {"range_across_methods_as_percent_of_their_mean": 38, "it_is": "below the bulk's in every method"}}, "inside_the_film": {"about": "In r²SCAN. The shares of the conductance along [1-10] weigh each state by its projections on the atoms' spheres, which favour d orbitals.", "layers": 4, "spacings_of_the_top_layers_in_the_bulk_and_here_A": [[1.62, 1.482], [1.62, 1.729], [1.62, 1.482]], "percent_of_the_conductance_by_layer_from_the_top": [["ZrN", 30.8], ["ZrN", 19.2], ["ZrN", 19.2], ["ZrN", 30.8]]}, "structure_in_r²SCAN": {"repeat_A": [[3.2402, 0.0, 0.0], [0.0, 4.5823, 0.0]], "currents'_directions": {"[1-10]": [1.0, 0.0, 0.0], "[001]": [0.0, 1.0, 0.0]}, "atoms_A": [["N", 1.62, 0.0, 7.637], ["Zr", 1.62, 2.291, 7.568], ["N", 0.0, 2.291, 9.094], ["Zr", 0.0, 0.0, 9.076], ["N", 1.62, 0.0, 10.806], ["Zr", 1.62, 2.291, 10.824], ["N", 0.0, 2.291, 12.263], ["Zr", 0.0, 0.0, 12.332]], "their_moments_muB": [-0.01, 0.32, 0.0, 0.02, 0.0, 0.02, -0.01, 0.32]}, "notes_on_the_results": {"doubts": ["It has moments in r²SCAN, unlike the bulk in these runs. r²SCAN tends to overestimate a metal's moments, so they may be too large or spurious.", "The methods differ by over half on the largest moment, which is part of their spread."]}, "run_times": ["r²SCAN relaxation of a bulk crystal, in VASP, 2 runs (2 atoms): 19 to 39 s each on 16 vCPUs (AMD EPYC, Intel Xeon).", "r²SCAN bands of a bulk crystal, in VASP (2 atoms): 324 s on 16 vCPUs (Intel Xeon).", "PBEsol relaxation of a bulk crystal, in VASP, 2 runs (2 atoms): 15 to 22 s each on 16 vCPUs (AMD EPYC).", "PBEsol bands of a bulk crystal, in VASP (2 atoms): 155 s on 16 vCPUs (AMD EPYC).", "RPBE relaxation of a bulk crystal, in VASP, 2 runs (2 atoms): 8 to 14 s each on 16 vCPUs (AMD EPYC, Intel Xeon).", "RPBE bands of a bulk crystal, in VASP (2 atoms): 183 s on 16 vCPUs (Intel Xeon).", "PBEsol bands with spin–orbit coupling of a bulk crystal, in VASP (2 atoms): 1,030 s on 16 vCPUs (AMD EPYC).", "PBEsol relaxation of a film, in VASP, 2 runs (8 atoms): 97 to 365 s each on 16 vCPUs (AMD EPYC).", "r²SCAN relaxation of a film, in VASP, 2 runs (8 atoms): 353 to 1,157 s each on 16 vCPUs (AMD EPYC).", "r²SCAN single point of a film, in VASP, 3 runs (8 atoms): 366 to 827 s each on 16 vCPUs (AMD EPYC, Intel Xeon).", "r²SCAN bands of a film, in VASP (8 atoms): 1,752 s on 16 vCPUs (AMD EPYC).", "r²SCAN single point of a bulk crystal, in VASP (2 atoms): 100 s on 16 vCPUs (AMD EPYC).", "PBEsol bands of a film, in VASP (8 atoms): 1,910 s on 16 vCPUs (AMD EPYC).", "PBEsol single point of a film, in VASP (8 atoms): 355 s on 16 vCPUs (AMD EPYC).", "PBEsol single point of a bulk crystal, in VASP (2 atoms): 70 s on 16 vCPUs (AMD EPYC).", "RPBE bands of a film, in VASP (8 atoms): 731 s on 16 vCPUs (AMD EPYC).", "RPBE single point of a film, in VASP (8 atoms): 250 s on 16 vCPUs (AMD EPYC).", "RPBE single point of a bulk crystal, in VASP (2 atoms): 92 s on 16 vCPUs (Intel Xeon).", "PBEsol bands with spin–orbit coupling of a film, in VASP (8 atoms): 3,124 s on 16 vCPUs (Intel Xeon)."]}